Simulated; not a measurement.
{"material": "amorphous SiO₂/largely crystalline HfO₂ with an oxide layer of 50% Ra and 50% Zr, at 10.9×10¹⁴ cations/cm²", "family": "thinner and thicker dipole layers between amorphous silica and largely crystalline hafnia", "design": {"dopant": "Ra", "codopant": "Zr", "share": 50, "cations": 12}, "added_cations_1e14_per_cm2": {"Ra": 5.44, "Zr": 5.44}, "method": "Learned potentials made this structure. NEP89 quenched the two films, and PET-MAD relaxed them, and then, with every mass set to 25 u, melted the middle of the stack at 5000 K, held it at 3200 K for 4.5 ps, cooled it to 1400 K in 9 ps and then to 100 K, and relaxed it. r²SCAN at 500 eV (PAW, Γ point, dipole correction) then relaxed it for up to 12 steps, towards 0.12 eV/Å. Atoms tagged 0 stayed where the potentials put them, and those tagged 2 moved as one body. The undoped stacks' and crystalline oxides' values were calculated beforehand in the DFT code, with the same PAW files. A threshold shift is the vacuum step of a blank, which is the same stack with a layer of HfO₂, less this stack's. The blank's layer has as many cations as this one. What HSE06 adds to the blank is taken from a blank with eight. No cell was tested for whether bonds still join the silica to the hafnia.", "check_against_measurements": "At this dose the method failed its check. With La, Al and Y, mean shifts from the blank were 0.37 V off, where predicting no shift gives 0.29, though the three came out in the measured order. From the stack with no layer, which wasn't the check's zero, they were 0.20 V off. The measured values were interpolated or scaled from other doses, and the other elements and quantities are unchecked at this one. No measured shift was compared for Ra. No measured shift was compared for Zr.", "limits": "There is no silicon channel, gate metal or fixed charge, and the layer was put at the interface by hand. The potentials have no explicit long-range electrostatics. PET-MAD's energies favour large dipoles more than r²SCAN's do, so it probably exaggerates differences between layers. The slab's free faces can set its gap. The melt's height is fixed by an assumed volume for each oxide, which the added thickness mostly repeats.", "note": "This is one small glass. Its step scatters from glass to glass by 0.6 to 1.2 V, depending on the layer, so only the mean of many is a prediction. A state's shares are as the DFT code divides it among the atoms, and another division would give other shares.", "zero_of_the_shifts": "The blank only adds HfO₂ to HfO₂, which should shift nothing, yet its vacuum step lies 0.41 ± 0.05 V from that of the stack with no layer, for an unknown cause. So the zero of these shifts is unsure by about that much, and those from the blank were mostly more negative than the measured ones.", "threshold_shift_of_all_cells_V": {"mean": -0.946, "standard_error": 0.072, "cells": 127, "mean_from_the_stack_with_no_layer": -0.534}, "r2SCAN": {"vacuum_step_hafnia_less_silica_eV": -0.304, "slab_gap_eV": 3.827, "highest_filled_state_shares": {"Si": 0.0, "O": 0.93, "Hf": 0.07, "Ra": 0.0, "Zr": 0.0}, "lowest_empty_state_shares": {"Si": 0.05, "O": 0.38, "Hf": 0.0, "Ra": 0.0, "Zr": 0.56}, "threshold_shift_V": -1.539, "largest_force_left_eV_per_angstrom": 0.712, "dopants": {"Ra": {"effective_coordination_number": 6.61, "oxygen_bond_angstrom": 2.837, "share_of_its_oxygens_on_Si": 0.34, "share_of_its_oxygens_on_Hf": 0.66}, "Zr": {"effective_coordination_number": 4.57, "oxygen_bond_angstrom": 2.041, "share_of_its_oxygens_on_Si": 0.5, "share_of_its_oxygens_on_Hf": 0.29}}, "Si_O_Si_bridges": 40, "oxygens_on_one_Si": 16, "O_O_bonds": 0}, "structure_from_the_learned_potentials": {"cell_angstrom": [10.5, 10.5, 31.0], "elements": "Si O O O O Si O Si O O O O O O O O Si O O O O Si Si O Si Si Si Si O O O O O O O O O Si O O O Si Si O O O Si O Si Si Si Si O O Si O O O O O O O Si Si O O Si Si O Si O O Hf O O O Hf O O Hf O Hf Hf Hf O O O Hf Hf Hf O O O O O O O O O O O Hf O Hf Hf O O O Hf Hf O Hf O Hf O O O O O Hf Hf O O O O O Hf O O O O Hf Hf O Hf O O O O O O O Hf Hf O O Ra O O Zr Ra O O O O O Ra O Zr O O O O O Ra Zr O Zr Zr O O Zr Ra Ra", "tags": "111110011001101000000000011101110111111111001001100110110110101100000001212111111121211212121212122122221121111111212222212221112212211122221222111111111111111111111111111111", "positions_angstrom": [[2.796, 0.499, 10.983], [7.901, 5.511, 11.223], [9.452, 8.619, 15.819], [1.282, 5.562, 9.753], [4.172, 10.492, 10.299], [8.188, 0.898, 6.67], [1.486, 5.811, 5.021], [0.483, 8.133, 15.336], [4.415, 3.712, 12.959], [5.612, 6.841, 7.018], [10.018, 4.666, 8.281], [8.187, 3.425, 9.514], [5.894, 3.812, 10.779], [2.063, 1.444, 7.641], [8.652, 8.96, 10.332], [3.98, 1.221, 5.693], [5.26, 0.381, 6.264], [0.76, 6.857, 7.337], [5.217, 0.581, 7.864], [10.128, 4.132, 5.774], [8.543, 2.496, 6.997], [6.962, 6.324, 7.816], [1.515, 7.2, 5.931], [6.756, 0.891, 5.858], [4.861, 9.972, 8.972], [1.662, 8.723, 12.615], [9.365, 2.437, 10.18], [8.019, 7.761, 15.903], [9.312, 0.175, 5.696], [4.38, 9.396, 14.732], [9.187, 10.049, 12.729], [7.064, 3.966, 13.234], [3.102, 7.544, 6.144], [8.555, 7.54, 12.459], [0.799, 8.969, 13.969], [4.344, 6.244, 15.184], [6.279, 9.293, 9.56], [2.896, 3.142, 12.586], [1.657, 0.124, 9.893], [10.184, 1.562, 9.052], [6.506, 5.658, 9.205], [5.873, 9.994, 15.207], [1.259, 4.335, 5.735], [4.125, 8.691, 8.279], [8.166, 6.376, 15.075], [7.865, 5.227, 6.951], [2.407, 1.551, 6.011], [9.583, 4.12, 14.618], [0.818, 4.777, 11.145], [0.943, 5.465, 8.158], [9.067, 4.085, 7.03], [7.799, 9.165, 8.945], [6.726, 8.588, 15.294], [0.387, 9.993, 7.56], [9.454, 8.761, 11.825], [2.198, 4.424, 11.895], [1.448, 0.438, 5.315], [0.497, 8.417, 11.511], [6.312, 9.126, 12.253], [7.754, 7.709, 8.249], [10.493, 3.371, 10.886], [8.077, 10.421, 8.015], [7.196, 4.51, 10.175], [5.864, 3.325, 12.315], [0.643, 8.482, 5.378], [5.111, 9.277, 5.939], [0.287, 9.986, 5.937], [4.492, 8.036, 6.822], [2.027, 2.975, 5.277], [0.948, 0.635, 8.562], [1.867, 4.512, 7.238], [0.534, 6.551, 15.152], [8.497, 9.674, 24.44], [8.669, 7.747, 20.203], [4.616, 9.667, 25.926], [6.703, 2.774, 18.153], [10.051, 4.207, 21.897], [6.142, 2.438, 22.329], [3.77, 2.674, 17.504], [6.871, 6.087, 18.655], [4.925, 4.337, 20.814], [7.031, 7.998, 21.573], [0.662, 0.913, 25.537], [1.802, 2.756, 18.05], [7.382, 0.925, 24.157], [9.595, 6.149, 22.046], [8.599, 5.124, 17.803], [5.913, 0.92, 25.551], [3.218, 10.141, 16.613], [3.254, 6.158, 24.446], [0.827, 7.346, 20.334], [1.807, 9.66, 25.965], [5.323, 5.146, 17.977], [4.616, 6.162, 25.928], [0.636, 9.87, 21.458], [1.808, 6.158, 25.965], [4.872, 1.472, 19.956], [7.061, 6.174, 25.978], [1.811, 2.659, 25.964], [10.129, 2.911, 17.413], [4.666, 4.418, 23.963], [0.664, 7.911, 25.542], [4.662, 0.915, 23.965], [0.663, 4.41, 25.54], [5.019, 0.941, 21.9], [5.866, 9.631, 21.469], [4.619, 2.67, 25.92], [0.242, 6.589, 17.758], [10.148, 8.177, 21.859], [1.689, 1.059, 21.707], [2.74, 4.053, 19.485], [4.922, 3.252, 19.005], [7.615, 7.603, 17.462], [2.994, 4.194, 21.471], [9.909, 0.925, 23.953], [8.781, 1.195, 19.264], [9.913, 7.919, 23.958], [4.666, 7.91, 23.968], [9.866, 9.674, 25.911], [5.913, 4.42, 25.553], [8.499, 6.174, 24.446], [3.22, 10.229, 22.16], [7.384, 7.922, 24.16], [7.062, 2.671, 25.973], [7.059, 9.671, 25.97], [2.944, 5.967, 22.275], [6.645, 4.292, 21.95], [8.508, 9.258, 22.279], [2.135, 0.91, 24.149], [9.867, 6.168, 25.919], [1.157, 3.091, 21.949], [8.497, 2.674, 24.442], [3.252, 9.661, 24.447], [1.619, 1.436, 19.76], [9.916, 6.248, 19.455], [6.693, 6.255, 22.402], [9.911, 4.422, 23.957], [2.14, 7.909, 24.156], [7.384, 4.427, 24.162], [2.136, 4.41, 24.151], [3.411, 2.356, 22.278], [9.87, 2.67, 25.913], [5.915, 7.918, 25.555], [3.252, 2.662, 24.442], [1.589, 4.332, 16.759], [2.253, 2.535, 13.891], [2.94, 6.468, 17.392], [5.874, 1.73, 12.288], [10.214, 4.289, 19.864], [10.226, 5.001, 16.384], [0.129, 9.978, 18.642], [2.792, 7.612, 12.815], [6.855, 0.504, 14.432], [8.491, 3.149, 22.204], [7.523, 4.712, 20.099], [5.643, 6.532, 12.429], [6.596, 10.335, 18.786], [1.78, 0.986, 16.915], [6.836, 7.457, 11.295], [1.666, 8.756, 16.284], [6.026, 7.433, 19.855], [3.495, 9.212, 18.219], [10.394, 5.573, 12.194], [2.392, 10.141, 12.291], [5.498, 3.706, 15.564], [8.736, 5.378, 13.278], [8.54, 1.555, 11.233], [7.279, 0.369, 12.432], [4.513, 7.485, 13.788], [5.288, 0.236, 16.527], [2.964, 2.036, 11.361], [8.635, 3.081, 18.806], [0.065, 1.585, 14.517], [3.492, 8.045, 20.798]]}, "structure_after_r2SCAN": {"cell_angstrom": [10.5, 10.5, 31.0], "elements": "Si O O O O Si O Si O O O O O O O O Si O O O O Si Si O Si Si Si Si O O O O O O O O O Si O O O Si Si O O O Si O Si Si Si Si O O Si O O O O O O O Si Si O O Si Si O Si O O Hf O O O Hf O O Hf O Hf Hf Hf O O O Hf Hf Hf O O O O O O O O O O O Hf O Hf Hf O O O Hf Hf O Hf O Hf O O O O O Hf Hf O O O O O Hf O O O O Hf Hf O Hf O O O O O O O Hf Hf O O Ra O O Zr Ra O O O O O Ra O Zr O O O O O Ra Zr O Zr Zr O O Zr Ra Ra", "tags": "111110011001101000000000011101110111111111001001100110110110101100000001212111111121211212121212122122221121111111212222212221112212211122221222111111111111111111111111111111", "positions_angstrom": [[2.757, 0.404, 11.021], [7.986, 5.393, 11.25], [9.911, 8.221, 16.173], [1.289, 5.563, 9.744], [4.118, 10.404, 10.298], [8.188, 0.898, 6.67], [1.486, 5.811, 5.021], [0.83, 7.734, 15.406], [4.435, 3.544, 12.973], [5.612, 6.841, 7.018], [10.018, 4.666, 8.281], [8.197, 3.404, 9.468], [5.894, 3.813, 10.761], [2.063, 1.444, 7.641], [8.712, 8.963, 10.287], [3.98, 1.221, 5.693], [5.26, 0.381, 6.264], [0.76, 6.857, 7.337], [5.217, 0.581, 7.864], [10.128, 4.132, 5.774], [8.543, 2.496, 6.997], [6.962, 6.324, 7.816], [1.515, 7.2, 5.931], [6.756, 0.891, 5.858], [4.861, 9.972, 8.972], [1.667, 8.573, 12.637], [9.396, 2.434, 10.133], [8.357, 7.595, 16.041], [9.312, 0.175, 5.696], [4.899, 8.932, 14.812], [9.255, 10.004, 12.704], [7.075, 3.809, 13.216], [3.102, 7.544, 6.144], [8.651, 7.469, 12.378], [0.831, 8.693, 14.041], [4.492, 5.906, 15.154], [6.288, 9.324, 9.527], [2.892, 3.064, 12.591], [1.612, 0.098, 9.905], [10.191, 1.582, 8.969], [6.568, 5.666, 9.226], [6.198, 9.893, 15.259], [1.259, 4.335, 5.735], [4.125, 8.691, 8.279], [8.216, 6.458, 14.889], [7.865, 5.227, 6.951], [2.407, 1.551, 6.011], [9.619, 3.937, 14.709], [0.868, 4.738, 11.147], [0.943, 5.465, 8.158], [9.067, 4.085, 7.03], [7.806, 9.168, 8.954], [7.46, 8.956, 15.73], [0.387, 9.993, 7.56], [9.5, 8.718, 11.79], [2.282, 4.358, 11.821], [1.448, 0.438, 5.315], [0.537, 8.343, 11.488], [6.454, 9.056, 12.182], [7.754, 7.709, 8.249], [10.55, 3.356, 10.788], [8.077, 10.421, 8.015], [7.226, 4.471, 10.187], [5.874, 3.224, 12.272], [0.643, 8.482, 5.378], [5.111, 9.277, 5.939], [0.287, 9.986, 5.937], [4.492, 8.036, 6.822], [2.027, 2.975, 5.277], [0.948, 0.635, 8.562], [1.867, 4.512, 7.238], [0.744, 6.166, 15.137], [8.953, 9.12, 24.481], [9.214, 7.168, 20.31], [5.072, 9.113, 25.967], [7.078, 2.292, 18.069], [10.559, 3.585, 21.868], [6.621, 1.933, 22.526], [4.081, 2.199, 17.67], [7.336, 5.558, 18.739], [5.432, 3.794, 20.92], [7.607, 7.472, 21.692], [1.118, 0.358, 25.578], [2.154, 2.308, 18.186], [7.838, 0.371, 24.198], [10.644, 5.543, 21.825], [9.104, 4.765, 17.922], [6.37, 0.366, 25.592], [3.568, 9.76, 16.687], [3.71, 5.604, 24.487], [1.36, 7.024, 20.201], [2.263, 9.106, 26.006], [5.752, 4.68, 18.068], [5.072, 5.608, 25.969], [1.196, 9.317, 21.629], [2.264, 5.603, 26.006], [5.408, 1.017, 20.05], [7.517, 5.62, 26.02], [2.267, 2.105, 26.005], [10.441, 2.465, 17.278], [5.122, 3.863, 24.004], [1.12, 7.356, 25.583], [5.118, 0.361, 24.006], [1.119, 3.856, 25.582], [5.561, 0.417, 21.963], [6.442, 9.118, 21.556], [5.075, 2.115, 25.961], [0.78, 6.076, 17.804], [10.734, 7.623, 21.883], [2.218, 0.526, 21.766], [3.16, 3.611, 19.624], [5.37, 2.758, 19.058], [7.811, 7.113, 17.494], [3.514, 3.691, 21.576], [10.365, 0.37, 23.994], [9.159, 0.679, 19.19], [10.37, 7.365, 23.999], [5.122, 7.356, 24.009], [10.322, 9.12, 25.952], [6.369, 3.866, 25.594], [8.955, 5.619, 24.487], [3.77, 9.735, 22.202], [7.84, 7.368, 24.201], [7.518, 2.117, 26.014], [7.515, 9.117, 26.011], [3.493, 5.467, 22.351], [7.179, 3.717, 22.021], [9.071, 8.707, 22.34], [2.591, 0.356, 24.19], [10.324, 5.614, 25.96], [1.646, 2.523, 22.068], [8.953, 2.12, 24.483], [3.708, 9.107, 24.488], [2.066, 0.931, 19.846], [10.487, 5.691, 19.534], [7.86, 5.624, 22.467], [10.367, 3.868, 23.998], [2.596, 7.355, 24.197], [7.84, 3.873, 24.203], [2.592, 3.856, 24.192], [3.917, 1.828, 22.341], [10.326, 2.116, 25.954], [6.371, 7.363, 25.596], [3.708, 2.108, 24.484], [2.004, 3.876, 16.857], [2.176, 2.515, 13.882], [3.396, 6.043, 17.557], [5.894, 1.63, 12.072], [10.716, 3.633, 19.815], [10.681, 4.574, 16.441], [0.582, 9.393, 18.733], [2.791, 7.459, 12.778], [6.852, 0.539, 14.308], [8.976, 2.573, 22.264], [7.971, 4.052, 20.118], [5.724, 6.419, 12.411], [6.908, 9.757, 18.715], [2.089, 0.544, 17.006], [6.951, 7.347, 11.318], [2.167, 8.275, 16.18], [6.552, 6.807, 20.081], [3.964, 8.831, 18.261], [10.456, 5.459, 12.251], [2.365, 10.026, 12.328], [5.507, 3.183, 15.566], [8.81, 5.183, 13.384], [8.599, 1.519, 11.16], [7.329, 0.326, 12.353], [4.493, 7.149, 13.781], [5.457, 0.148, 16.482], [2.941, 1.931, 11.393], [9.006, 2.535, 18.738], [0.199, 1.22, 14.741], [3.982, 7.57, 20.874]]}, "run_times": ["melt and quench of 2 cells with the learned potential PET-MAD, 64 runs (174 atoms): 2,303 to 6,166 s each on 4 vCPUs (AMD EPYC, Intel Xeon).", "r²SCAN relaxation, 127 runs (174 atoms): 258 to 2,136 s each on 16 vCPUs (AMD EPYC, Intel Xeon).", "HSE06 single point, 4 runs (174 atoms): 678 to 1,135 s each on 16 vCPUs (AMD EPYC)."]}